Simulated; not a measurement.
{"formula": "Mn3Ta2O8", "space_group": "I4_1/a", "property": "relaxed structure and ground state", "method": {"name": "r²SCAN+D3", "program": "dft", "in_general": "The crystal is relaxed with density functional theory in a plane-wave PAW code, using r²SCAN+D3, with spin. That is r²SCAN, a meta-GGA functional, with the D3(BJ) correction for dispersion forces. DFT starts from a learned potential's guess (PET-MAD or PET-OMat) where that lies near the starting structure, and from the starting structure too where the guess goes far. A few collinear magnetic orders are tried wherever a moment survives, and the relaxation keeps the starting symmetry unless such an order lowers it. All this is at 0 K, for perfectly ordered crystals, without zero-point energy, spin–orbit coupling or a Hubbard U. D3 adds an attraction between pairs of atoms, whose strength goes by their elements and their numbers of neighbours. It is used with Becke–Johnson damping and without its three-body term. D4 has one, but its pair terms differ too, since they depend on charges and have other fitted numbers. In the binding between layers, chains or molecules, that difference outweighed the triples in about half of 38 crystals that we compared. For some elements the pairs' strength can change abruptly with the number of neighbours, which put steps of up to 75 meV per atom in the energies of their measured crystals as we scaled the cells. Such steps turned up with Cr, Mn, Fe, Co, Ni, Ge, Mo, Tc, Ru, Pd, In, Sn, W, Re, Tl and Pb, though seldom with some of them."}, "notes": ["The dispersion term of r²SCAN+D3 can change abruptly with an atom's number of neighbours. As we scaled measured crystals' cells, this put steps of up to 75 meV per atom in the energies of some with Mn. We didn't check this crystal or its elements' references for such a step. One could make its cell and energy wrong."], "caution": "Some of these results are doubtful; see the notes after them.", "values": {"volume_Å3_per_atom": 11.75, "density_g_per_cm3": 7.11, "formation_energy_eV_per_atom": -2.618, "band_gap_eV": 2.27, "least_direct_gap_eV": 2.27, "magnetic_order": "antiferromagnetic", "net_spin_moment_μB_per_formula_unit": 0.0, "largest_atomic_spin_moment_μB": 4.2}, "structure": {"origin_choice": 2, "cell": {"a": 11.187, "c": 9.768}, "sites": [["Mn", "4a", 0, 0.25, 0.125], ["Mn", "4b", 0, 0.25, 0.625], ["Mn", "16f", 0.1149, 0.0419, 0.4099], ["Ta", "16f", 0.0749, 0.0547, 0.8698], ["O", "16f", 0.0378, 0.3962, 0.0209], ["O", "16f", 0.0488, 0.3771, 0.4682], ["O", "16f", 0.0656, 0.449, 0.7535], ["O", "16f", 0.1761, 0.4615, 0.2487]], "relaxed_in": "r²SCAN+D3", "starting_structure": "a measured one from the Crystallography Open Database", "before_relaxation": {"space_group": "I4_1/a", "origin_choice": 2, "cell": {"a": 11.213, "c": 9.772}, "sites": [["Mn", "4a", 0, 0.25, 0.125], ["Mn", "4b", 0, 0.25, 0.625], ["Mn", "16f", 0.1206, 0.0479, 0.4031], ["Ta", "16f", 0.0776, 0.0562, 0.8703], ["O", "16f", 0.0371, 0.3971, 0.0187], ["O", "16f", 0.0491, 0.379, 0.4598], ["O", "16f", 0.0589, 0.4478, 0.7507], ["O", "16f", 0.1828, 0.4632, 0.2421]]}}, "measured": ["Measured at 100 K: a = 11.213 Å and c = 9.772 Å (Rickert et al., Inorganic Chemistry, 2015; COD 4343261). The relaxed volume is 0.5% smaller. In the measured cell, the relaxed fractional coordinates put every atom within 0.12 Å of its measured place."], "notes_on_the_results": {"notes": ["Relaxed Mn₃Ta₂O₈: space group I4_1/a, 52 atoms in the primitive cell, 11.75 Å³ per atom, 7.11 g/cm³", "Neighbours: Mn1 has 4 O at 1.97 Å [MnO₄ tetrahedron, angles 105 to 118°]. Mn2 has 8 O (4 at 2.16 and 4 at 2.66 Å). Mn3 has 7 O at 1.98 to 2.80 Å. Ta has 6 O at 1.93 to 2.11 Å [TaO₆ octahedron, angles 75 to 106°]. O1 has 2 Mn at 1.97 and 2.62 Å and 2 Ta at 2.02 and 2.11 Å. O2 has 1 Ta at 1.94 Å and 3 Mn (1 at 2.12, 1 at 2.16 and 1 at 2.32 Å). O3 has 1 Ta at 1.94 Å and 3 Mn (1 at 1.98, 1 at 2.03 and 1 at 2.66 Å). O4 has 2 Ta at 1.93 and 2.01 Å (149° apart) and 2 Mn at 2.50 and 2.80 Å. The shortest Mn–Mn distance is 3.25 Å, Ta–Ta 3.28 Å and Mn–Ta 3.30 Å.", "Formation energy: −2.618 eV per atom, from antiferromagnetic δ-Mn (space group Im-3m, not its usual form), bcc Ta (space group Im-3m) and O₂ molecules.", "D3's coefficients for Mn aren't steady in this crystal. As its lengths go from 85% to 102%, their change moves D3's energy by 43 meV per atom, by the program s-dftd3. In our tests of HSE06+D3, crystals in which it moved by over 8 meV per atom typically came out 2% larger in volume than in r²SCAN+rVV10, and others 3% smaller. So this cell and its energy may be false.", "Magnetism: antiferromagnetic, with no net moment. Spins are opposed in all of the Mn3–Mn3 pairs at 3.25 Å and in all at 3.31 Å. The moments within atomic spheres, whose radii are about 0.4 of each atom's shortest bond and so grow with it, are Mn1 ±3.84, Mn2 ±4.20, Mn3 ±3.97, O1 ±0.05 μB.", "This is the lowest state found from 51 collinear starts. On the structure relaxed from parallel spins, rougher runs with fewer k-points give the states these energies in meV per Mn, by the share of pairs that are opposed: this order (all of Mn3–Mn3 at 3.30 Å, all of Mn2–Mn3 at 3.41 Å, none of Mn1–Mn3 at 3.85 Å and all of Mn1–Mn2 at 4.89 Å), −35; all of Mn3–Mn3 at 3.30 Å, all of Mn2–Mn3 at 3.41 Å, all of Mn1–Mn3 at 3.85 Å and none of Mn1–Mn2 at 4.89 Å, −34; 2/3 of Mn3–Mn3 at 3.30 Å, half of Mn2–Mn3 at 3.41 Å, half of Mn1–Mn3 at 3.85 Å and all of Mn1–Mn2 at 4.89 Å, −33; parallel, 0. With each relaxed and with the full k-points, this state lies 37 meV per Mn below parallel spins. The list leaves out further states, from −33 up.", "Band gap (r²SCAN+D3): 2.27 eV, direct, at Γ. The valence bands are as high at the zone-boundary point k = (0.5, 0.5, 0.5), to within 0.01 eV. Here k is in the reciprocal axes of the conventional cell."], "on_the_method": {"caveats": ["D3's coefficients for Mn aren't steady in this crystal. As its lengths go from 85% to 102%, their change moves D3's energy by 43 meV per atom, by the program s-dftd3. In our tests of HSE06+D3, crystals in which it moved by over 8 meV per atom typically came out 2% larger in volume than in r²SCAN+rVV10, and others 3% smaller. So this cell and its energy may be false.", "D3's coefficients change steeply with this crystal's size, which may have given it a false cell, energy, modulus or magnetic order."]}}, "run_times": {"this_calculation": ["The learned potential PET-OMat, first guess at the structure, which DFT may not use (52 atoms): 11 s on 4 vCPUs (Intel Xeon).", "r²SCAN+D3 single point, 54 runs (spin-polarised): from 9 s (52 atoms, 16 k-points, light settings) to 67 s (52 atoms, 4×4×4 k-mesh) on 16 vCPUs, summing to 22 min.", "r²SCAN+D3 relaxation, 4 runs (52 atoms, 3×3×3 k-mesh, spin-polarised): from 43 s (6 steps) to 1.9 min (5 steps) on 16 vCPUs (AMD EPYC), summing to 4.8 min.", "r²SCAN+D3 single point with band energies, 2 runs (52 atoms, 4×4×4 k-mesh, spin-polarised): 63 s (bands at 27 k-points) and 66 s (bands at 22 k-points) on 16 vCPUs (AMD EPYC).", "s-dftd3, D3 dispersion energies at several volumes (52 atoms): 2 s on 4 vCPUs (AMD EPYC).", "Together these used 7.7 vCPU-hours."]}}